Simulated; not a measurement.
{"formula": "NaPaSe2S", "space_group": "Cmcm", "property": "orbital make-up of the electronic states", "method": {"name": "r²SCAN+rVV10, with Löwdin's projections of the states", "program": "our DFT code", "known_error": "In our tests on 61 crystals, our DFT code and VASP agreed within 0.05 eV on a centre and 1 point on a share nine times in ten, but another choice of orbitals often changes a share by 10 to 60% of itself, and typically moves a centre by 0.1 eV, or by 0.3 for an early metal's d and 0.7 for a metal's p."}, "notes": ["Our DFT code projects the states on free atoms' orbitals, made orthogonal by Löwdin's method, and our own script averages over energy, so counts and shares are approximate.", "A shell's centre is the mean energy of the middle 80% of its filled states, over all its element's atoms, and its marks are the means around their 10% and 90% points. Its count includes its share of the bonds, so a formally empty shell has one too.", "Energies are from the valence-band top, and states are counted down to −12 eV, or −17 for Pa 6d, Se 4p and S 3p. A shell may have gaps between its marks, so its centre is a mean and needn't be a level. Weight in a distant band can pull a mark far out, and the centre too.", "In reality the 5f states of Pa are much changed by spin–orbit coupling and by correlation, which are left out, so their figures are only a rough guide.", "The shares of the highest filled and the lowest empty state are means over any states that are degenerate with them. Those within 0.3 eV can differ, since a flatter band nearby can outweigh that state.", "The rest of the states lies in shells that aren't named, such as most elements' outer s, or in no orbital, as between the atoms. Most metals' empty p shells aren't projected on, so their neighbours' counts and shares take in part of that weight.", "The d shell of Pa is wide enough to take in part of the neighbours' states, so its weight in the filled states can be too high.", "These states are calculated without spin–orbit coupling, which would split Se 4p.", "The remaining notes are on the crystal's structure and ground state.", "Few compounds of Pa have been made, so a missing competing phase is likelier than usual.", "The gap in r²SCAN+rVV10 is typically 20 to 30% too narrow, by our tests.", "With spin–orbit coupling a gap in r²SCAN+rVV10 is usually too narrow, so it needn't be nearer the real one than the gap without."], "values": {"filled_shells": {"Pa 6d": {"electrons_per_atom": 2.8, "centre_eV": null, "lower_mark_eV": null, "upper_mark_eV": -1.2}, "Pa 5f": {"electrons_per_atom": 1.7, "centre_eV": -1.19, "lower_mark_eV": -3.1, "upper_mark_eV": -0.4}, "Se 4p": {"electrons_per_atom": 4.4, "centre_eV": -1.65, "lower_mark_eV": -3.1, "upper_mark_eV": -0.4}, "S 3p": {"electrons_per_atom": 4.5, "centre_eV": -1.97, "lower_mark_eV": -3.4, "upper_mark_eV": -0.7}}, "shares_within_0.3_eV_of_the_valence_band_top_percent": {"Se 4p": 61, "S 3p": 24, "Pa 5f": 10, "Pa 6d": 3, "the rest": 2}, "shares_within_0.3_eV_of_the_conduction_band_bottom_percent": {"Pa 5f": 94, "Pa 6d": 3, "Se 4p": 1, "the rest": 1}, "shares_of_the_highest_filled_state_percent": {"Se 4p": 61, "S 3p": 30, "Pa 5f": 4, "Pa 6d": 3, "the rest": 2}, "shares_of_the_lowest_empty_state_percent": {"Pa 5f": 96, "Se 4p": 1, "the rest": 4}}, "structure": {"cell": {"a": 4.116, "b": 12.797, "c": 9.913}, "sites": [["Na", "4c", 0, 0.2734, 0.25], ["Pa", "4a", 0, 0, 0], ["Se", "8f", 0, 0.3647, 0.5652], ["S", "4c", 0, 0.9291, 0.25]], "relaxed_in": "r²SCAN+rVV10", "starting_structure": "a calculated one from the Alexandria database"}, "ground_state": {"method": "r²SCAN+rVV10", "program": "our DFT code", "energy_above_hull_meV_per_atom": 42, "magnetic_order": "none"}, "notes_on_the_results": {"notes": ["Part of Pa 6d lies far down, among the s bands, which pull its lower mark down to −11.8 eV, and can pull its centre too, which comes out at −3.84 eV, so neither is given as a value."]}, "run_times": {"this_property": ["Our DFT code, r²SCAN+rVV10 single point with density of states (10 atoms, 147 k-points, 1,176-point k-mesh for the density of states): 73 s on 16 vCPUs (Intel Xeon)."]}}